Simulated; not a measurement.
{"material": "amorphous SiO₂/largely crystalline HfO₂ with an oxide layer of 75% Sr and 25% Pr", "family": "dipole layers between amorphous silica and largely crystalline hafnia", "design": {"dopant": "Sr", "codopant": "Pr", "share": 25}, "added_cations_1e14_per_cm2": {"Pr": 1.81, "Sr": 5.44}, "method": "Learned potentials made this structure. NEP89 quenched the two films, and PET-MAD relaxed them, and then, with every mass set to 25 u, melted the middle of the stack at 5000 K, held it at 3200 K for 4.5 ps, cooled it to 1400 K in 9 ps and then to 100 K, and relaxed it. r²SCAN in our DFT code at 500 eV (PAW, Γ point, dipole correction) then relaxed it for up to 12 steps, towards 0.12 eV/Å. Atoms tagged 0 stayed where the potentials put them, and those tagged 2 moved as one body. The undoped stacks' and crystalline oxides' values were calculated beforehand in our DFT code, with the same PAW files. A threshold shift is the vacuum step of a blank, which is the same stack with a layer of HfO₂, less this stack's. The learned potential is poor for open 4f shells, so it melted La in place of Pr, and only the DFT relaxation tells the two apart. There Pr is trivalent, with its 4f electrons held in the core, so their levels are left out of the gap.", "check_against_measurements": "This method missed its check: for six elements, differences between mean shifts were 0.32 V off, where 0.25 was allowed and predicting no change gives 0.44. That supports a large change's direction, and not its size. The other quantities are unchecked. No measured shift was compared for Pr. Measured with Sr alone, in other stacks: the most negative of five caps of unknown dose (Kirsch et al., Applied Physics Letters, 2008), whose shifts were 0.25 to 0.6 V in size (Sivasubramani et al., VLSI Symposium 2007).", "limits": "There is no silicon channel, gate metal or fixed charge, and the layer was put at the interface by hand. The potentials have no explicit long-range electrostatics. PET-MAD's energies favour large dipoles more than r²SCAN's do, so it probably exaggerates differences between layers. The slab's free faces can set its gap. The melt's height is fixed by an assumed volume for each oxide, which the added thickness mostly repeats.", "note": "This is one small glass. Its step scatters from glass to glass by 0.6 to 1.2 V, depending on the layer, so only the mean of many is a prediction. A state's shares are as our DFT code divides it among the atoms, and another division would give other shares.", "caution": "Some of these results are doubtful; see the notes after them.", "zero_of_the_shifts": "The blank only adds HfO₂ to HfO₂, which should shift nothing, yet its vacuum step lies 0.26 ± 0.05 V from that of the stack with no layer, for an unknown cause. So the zero of these shifts is unsure by about that much, and those from the blank were mostly more negative than the measured ones.", "threshold_shift_of_all_cells_V": {"mean": -0.888, "standard_error": 0.077, "cells": 127, "mean_from_the_stack_with_no_layer": -0.621}, "r2SCAN": {"vacuum_step_hafnia_less_silica_eV": -0.079, "slab_gap_eV": 4.093, "highest_filled_state_shares": {"Si": 0.01, "O": 0.95, "Hf": 0.02, "Sr": 0.01, "Pr": 0.01}, "lowest_empty_state_shares": {"Si": 0.1, "O": 0.6, "Hf": 0.13, "Sr": 0.14, "Pr": 0.02}, "threshold_shift_V": -1.447, "largest_force_left_eV_per_angstrom": 0.499, "dopants": {"Pr": {"effective_coordination_number": 6.47, "oxygen_bond_angstrom": 2.442, "share_of_its_oxygens_on_Si": 0.67, "share_of_its_oxygens_on_Hf": 0.47}, "Sr": {"effective_coordination_number": 4.93, "oxygen_bond_angstrom": 2.521, "share_of_its_oxygens_on_Si": 0.45, "share_of_its_oxygens_on_Hf": 0.72}}, "Si_O_Si_bridges": 42, "oxygens_on_one_Si": 12, "O_O_bonds": 0}, "structure_from_the_learned_potentials": {"cell_angstrom": [10.5, 10.5, 29.0], "elements": "Si Si O O Si O Si O Si Si O O O O O O Si O O Si O O Si O O O O O Si O O O O Si O O Si Si O O Si O Si Si O O Si Si O O O O O O Si O O O O O O O Si O O Si O Si Si O O Si O O O Hf Hf O Hf Hf O Hf Hf O O O O O O Hf O O O O O O O O O Hf Hf O O O Hf Hf O O O Hf O O O O Hf O Hf O O Hf Hf O Hf Hf Hf Hf O O O O O Hf O Hf O O O O O Hf O O O Hf O Sr O O Pr Sr O O Sr Sr Sr O O O Sr Pr O", "tags": "10101111000111100010000110110000000110011110001110101001110001100001000111221222111212212211122122212112111212222121112212112121112222112121112211111111111111111", "positions_angstrom": [[10.498, 4.906, 10.867], [3.743, 7.962, 6.093], [7.83, 10.316, 17.59], [6.683, 7.696, 7.988], [8.362, 0.667, 16.331], [1.195, 7.862, 9.403], [7.289, 8.426, 10.774], [2.689, 5.593, 9.071], [7.82, 4.75, 7.146], [2.595, 2.684, 7.422], [5.491, 1.182, 6.259], [2.555, 0.853, 12.253], [3.588, 6.737, 11.497], [4.998, 0.82, 13.298], [7.181, 8.622, 12.351], [7.615, 5.301, 8.664], [2.109, 6.927, 8.402], [10.08, 1.79, 8.258], [6.536, 6.973, 10.378], [6.416, 6.373, 8.872], [4.412, 10.348, 8.221], [3.906, 3.559, 7.741], [4.159, 0.345, 6.685], [8.928, 8.278, 10.456], [6.578, 9.62, 9.884], [9.396, 4.462, 6.982], [3.538, 4.455, 12.88], [4.656, 0.624, 10.75], [6.806, 7.455, 6.376], [1.114, 6.364, 7.27], [6.284, 1.548, 8.756], [2.072, 2.208, 8.858], [2.573, 7.153, 5.241], [4.028, 4.717, 8.862], [5.128, 5.672, 8.209], [10.452, 3.491, 10.086], [10.039, 7.634, 9.425], [6.64, 1.864, 7.19], [7.368, 5.939, 6.12], [1.59, 5.006, 11.32], [0.938, 0.987, 12.248], [9.72, 4.997, 12.266], [0.178, 9.697, 14.57], [9.496, 8.738, 6.448], [3.752, 9.564, 5.793], [1.523, 3.654, 6.749], [4.002, 0.164, 12.218], [0.553, 2.118, 9.494], [4.226, 4.32, 10.429], [0.493, 5.216, 5.053], [7.191, 0.71, 15.194], [6.892, 3.44, 6.913], [0.522, 2.317, 13.003], [9.544, 8.254, 8.009], [1.056, 6.641, 5.678], [10.032, 6.048, 9.808], [10.241, 8.147, 14.705], [0.5, 0.995, 10.66], [3.296, 7.754, 7.657], [2.926, 1.389, 6.532], [8.011, 1.134, 6.793], [0.2, 10.229, 13.01], [3.199, 5.178, 11.49], [10.473, 7.84, 5.496], [5.292, 7.533, 5.76], [9.605, 1.288, 6.764], [10.063, 10.273, 6.383], [5.494, 0.229, 9.4], [0.107, 3.94, 6.045], [7.954, 8.522, 5.906], [10.096, 2.412, 5.656], [3.538, 7.506, 12.97], [8.606, 4.051, 18.825], [6.61, 9.426, 20.305], [1.988, 4.059, 22.13], [8.708, 0.558, 23.512], [5.426, 2.008, 15.657], [4.706, 7.564, 21.937], [3.461, 0.56, 23.522], [6.122, 2.31, 22.411], [3.743, 4.458, 18.729], [4.0, 9.292, 17.436], [3.015, 0.303, 20.017], [9.959, 4.062, 21.926], [6.154, 5.251, 17.346], [9.958, 0.561, 21.93], [4.757, 2.313, 23.888], [1.234, 9.336, 20.333], [4.707, 0.564, 21.934], [0.875, 5.81, 22.412], [1.592, 9.764, 15.32], [9.127, 5.828, 16.631], [4.611, 0.091, 16.063], [9.956, 7.561, 21.927], [1.987, 7.562, 22.132], [5.96, 2.328, 17.627], [10.005, 2.313, 23.886], [7.565, 9.311, 23.936], [7.565, 5.806, 23.941], [9.73, 3.99, 17.044], [6.122, 9.31, 22.414], [0.428, 2.578, 20.303], [3.699, 2.906, 15.551], [2.315, 2.31, 23.947], [1.835, 7.574, 19.566], [8.934, 2.932, 20.306], [1.325, 5.721, 20.217], [2.316, 9.311, 23.946], [10.097, 3.763, 15.12], [3.46, 7.56, 23.524], [7.237, 0.56, 22.12], [4.707, 4.068, 21.936], [1.987, 0.56, 22.134], [3.712, 8.08, 19.323], [0.874, 2.31, 22.415], [2.989, 2.186, 20.001], [1.454, 7.52, 15.867], [5.71, 8.149, 17.646], [10.006, 9.306, 23.886], [8.711, 7.557, 23.513], [5.643, 4.148, 18.962], [7.564, 2.308, 23.935], [6.61, 0.874, 18.998], [5.901, 7.707, 19.596], [0.874, 9.309, 22.415], [7.464, 6.744, 17.078], [7.237, 4.06, 22.121], [3.368, 7.818, 16.282], [8.508, 1.148, 19.674], [2.146, 7.184, 13.701], [7.234, 7.558, 22.128], [3.46, 4.06, 23.523], [10.006, 5.808, 23.883], [8.71, 4.058, 23.511], [8.805, 2.169, 16.717], [2.403, 10.408, 18.167], [4.757, 5.811, 23.898], [4.757, 0.079, 19.052], [2.314, 5.811, 23.943], [1.966, 3.839, 19.518], [7.815, 7.421, 18.906], [5.996, 5.744, 20.213], [4.759, 9.313, 23.892], [6.12, 5.808, 22.419], [7.298, 7.613, 15.312], [4.214, 5.426, 15.72], [1.694, 5.594, 15.837], [6.38, 2.551, 20.212], [5.903, 9.136, 14.431], [5.299, 3.002, 12.337], [0.94, 7.722, 17.862], [1.02, 3.504, 17.812], [9.18, 9.288, 19.626], [8.635, 6.906, 13.471], [8.689, 2.412, 13.941], [9.656, 0.164, 15.426], [3.874, 9.084, 12.518], [4.799, 7.104, 13.878], [1.934, 1.485, 16.398], [1.264, 4.514, 13.873], [6.384, 3.227, 14.376]]}, "structure_after_r2SCAN": {"cell_angstrom": [10.5, 10.5, 29.0], "elements": "Si Si O O Si O Si O Si Si O O O O O O Si O O Si O O Si O O O O O Si O O O O Si O O Si Si O O Si O Si Si O O Si Si O O O O O O Si O O O O O O O Si O O Si O Si Si O O Si O O O Hf Hf O Hf Hf O Hf Hf O O O O O O Hf O O O O O O O O O Hf Hf O O O Hf Hf O O O Hf O O O O Hf O Hf O O Hf Hf O Hf Hf Hf Hf O O O O O Hf O Hf O O O O O Hf O O O Hf O Sr O O Pr Sr O O Sr Sr Sr O O O Sr Pr O", "tags": "10101111000111100010000110110000000110011110001110101001110001100001000111221222111212212211122122212112111212222121112212112121112222112121112211111111111111111", "positions_angstrom": [[10.564, 4.92, 10.89], [3.743, 7.962, 6.093], [8.056, 10.515, 17.553], [6.683, 7.696, 7.988], [8.63, 0.78, 16.267], [1.203, 7.867, 9.393], [7.315, 8.453, 10.763], [2.688, 5.58, 9.035], [7.82, 4.75, 7.146], [2.595, 2.684, 7.422], [5.491, 1.182, 6.259], [2.582, 0.577, 12.198], [3.766, 6.701, 11.34], [5.057, 0.803, 13.269], [7.278, 8.689, 12.331], [7.615, 5.301, 8.664], [2.109, 6.927, 8.402], [10.08, 1.79, 8.258], [6.576, 6.995, 10.366], [6.416, 6.373, 8.872], [4.412, 10.348, 8.221], [3.906, 3.559, 7.741], [4.159, 0.345, 6.685], [8.96, 8.305, 10.447], [6.583, 9.624, 9.861], [9.396, 4.462, 6.982], [3.544, 4.524, 12.873], [4.692, 0.7, 10.71], [6.806, 7.455, 6.376], [1.114, 6.364, 7.27], [6.284, 1.548, 8.756], [2.072, 2.208, 8.858], [2.573, 7.153, 5.241], [4.028, 4.717, 8.862], [5.128, 5.672, 8.209], [10.463, 3.525, 10.072], [10.05, 7.635, 9.426], [6.64, 1.864, 7.19], [7.368, 5.939, 6.12], [1.656, 5.102, 11.266], [1.06, 1.112, 12.19], [9.855, 5.058, 12.336], [0.452, 9.929, 14.625], [9.496, 8.738, 6.448], [3.752, 9.564, 5.793], [1.523, 3.654, 6.749], [4.119, 0.142, 12.159], [0.555, 2.133, 9.495], [4.239, 4.262, 10.406], [0.493, 5.216, 5.053], [7.591, 0.657, 15.01], [6.892, 3.44, 6.913], [0.916, 2.604, 12.694], [9.544, 8.254, 8.009], [1.056, 6.641, 5.678], [10.04, 6.06, 9.843], [10.582, 8.357, 14.718], [0.505, 0.994, 10.639], [3.296, 7.754, 7.657], [2.926, 1.389, 6.532], [8.011, 1.134, 6.793], [0.134, 10.615, 13.141], [3.266, 5.176, 11.439], [10.473, 7.84, 5.496], [5.292, 7.533, 5.76], [9.605, 1.288, 6.764], [10.063, 10.273, 6.383], [5.504, 0.243, 9.392], [0.107, 3.94, 6.045], [7.954, 8.522, 5.906], [10.096, 2.412, 5.656], [3.823, 7.499, 12.792], [9.173, 4.211, 18.767], [7.141, 9.578, 20.195], [2.508, 4.249, 22.038], [9.227, 0.748, 23.42], [5.967, 2.117, 15.722], [5.226, 7.754, 21.845], [3.98, 0.75, 23.43], [6.641, 2.5, 22.319], [4.131, 4.744, 18.623], [4.437, 9.437, 17.396], [3.441, 0.546, 19.906], [10.478, 4.252, 21.834], [6.581, 5.32, 17.306], [10.477, 0.751, 21.838], [5.276, 2.504, 23.796], [1.72, 9.517, 20.225], [5.226, 0.754, 21.842], [1.394, 6.0, 22.32], [1.987, 10.01, 15.082], [9.448, 5.697, 16.201], [5.122, 0.247, 16.08], [10.475, 7.751, 21.835], [2.507, 7.752, 22.04], [6.269, 2.494, 17.709], [10.525, 2.503, 23.794], [8.085, 9.501, 23.844], [8.084, 5.996, 23.849], [10.087, 3.969, 16.929], [6.641, 9.5, 22.322], [0.938, 2.715, 20.237], [4.284, 3.029, 15.463], [2.834, 2.5, 23.855], [2.342, 7.744, 19.496], [9.418, 3.078, 20.248], [1.778, 5.916, 20.133], [2.835, 9.501, 23.854], [10.894, 3.328, 15.238], [3.979, 7.75, 23.431], [7.756, 0.75, 22.028], [5.226, 4.258, 21.844], [2.506, 0.75, 22.041], [4.214, 8.188, 19.25], [1.394, 2.5, 22.323], [3.532, 2.431, 19.858], [1.97, 7.785, 15.646], [6.107, 8.173, 17.537], [10.526, 9.496, 23.794], [9.23, 7.747, 23.421], [5.996, 4.295, 18.938], [8.083, 2.498, 23.843], [7.04, 1.027, 19.047], [6.4, 7.854, 19.476], [1.393, 9.5, 22.323], [7.89, 6.764, 16.926], [7.757, 4.25, 22.029], [3.9, 8.195, 15.925], [9.022, 1.322, 19.529], [2.378, 7.371, 13.486], [7.753, 7.748, 22.036], [3.979, 4.25, 23.43], [10.525, 5.998, 23.791], [9.229, 4.248, 23.419], [8.82, 2.39, 16.511], [2.868, 10.624, 18.055], [5.276, 6.001, 23.806], [5.192, 0.175, 19.03], [2.833, 6.001, 23.85], [2.39, 4.043, 19.424], [8.318, 7.552, 18.693], [6.487, 5.921, 20.123], [5.278, 9.503, 23.8], [6.639, 5.998, 22.327], [7.56, 7.678, 15.225], [4.599, 5.532, 15.704], [2.159, 5.845, 15.675], [6.925, 2.757, 20.174], [6.029, 9.176, 14.378], [5.368, 3.051, 12.549], [1.659, 7.925, 17.695], [1.413, 3.693, 17.766], [9.643, 9.454, 19.547], [8.924, 7.137, 13.432], [9.11, 2.5, 13.854], [10.101, 0.279, 15.747], [4.231, 9.041, 12.33], [5.052, 7.034, 13.701], [2.375, 1.737, 16.244], [1.368, 4.756, 13.821], [6.853, 3.244, 14.293]]}, "notes_on_the_results": {"known_limit": "Where our DFT code holds a lanthanide's 4f shell in the core, it uses pslibrary's PAW files with an added f projector. That projector was set by agreement with VASP, so a repeat in VASP isn't wholly independent. "}, "run_times": ["melt and quench of 2 cells with the learned potential PET-MAD, 64 runs (161 atoms): 2,069 to 5,123 s each on 4 vCPUs (AMD EPYC, Intel Xeon).", "r²SCAN relaxation in our DFT code, 127 runs (161 atoms): 134 to 1,292 s each on 16 vCPUs (AMD EPYC, Intel Xeon).", "HSE06 single point in our DFT code, 4 runs (161 atoms): 418 to 782 s each on 16 vCPUs (AMD EPYC, Intel Xeon)."]}